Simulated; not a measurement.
{"formula": "Sc3NiSi3", "space_group": "C2/m", "property": "surface energy and work function", "of": {"face": "(0 0 1)", "termination": "ScSi, with Sc at 1.79 Å beneath it as cut"}, "method": {"name": "r²SCAN on a slab", "program": "dft", "known_error": "In our r²SCAN tests, work functions were 0.2 eV too low on average and up to 0.7 (37 faces of 16 crystals), and five elements' mean surface energies within 21% of measurement; compounds' are untested."}, "notes": ["The surface stress is rough: in our test on one face of a metal, it went from 0.8 to 1.9 N/m with the mesh and the thickness.", "The cut breaks 25.7 Sc–Sc (3.27 to 3.67 Å), 20.6 Sc–Si (2.77 Å) and 5.1 Si–Si (2.45 Å) bonds per nm², for the two new faces together.", "The slab is bare and stoichiometric. A learned potential (PET-OMat) chose its cut and starting positions, from which r²SCAN relaxed it. A reconstruction may have been missed, and no other thickness was tried."], "values": {"surface_energy_J_per_m2": 1.54, "work_function_eV": 3.6, "tensile_surface_stress_averaged_over_directions_N_per_m": 1.9, "outer_atoms_move_out_from_slab_middle_A": {"Sc": -0.01, "Si": 0.07}}, "structure": {"cell": {"a": 9.789, "b": 3.975, "c": 12.787, "beta": 110.3}, "sites": [["Sc", "4i", 0.0263, 0, 0.3795], ["Sc", "4i", 0.1002, 0, 0.9209], ["Sc", "4i", 0.2431, 0, 0.2266], ["Ni", "4i", 0.2555, 0, 0.5954], ["Si", "4i", 0.3664, 0, 0.4546], ["Si", "4i", 0.382, 0, 0.924], ["Si", "4i", 0.4596, 0, 0.7627]], "relaxed_in": "r²SCAN", "starting_structure": "a calculated one from the Materials Project", "slab": {"atoms": 14, "thickness_A": 12.0, "surface_cell": {"a": 3.97, "b": 5.28, "gamma": 67.9}}}, "ground_state": {"method": "r²SCAN", "program": "dft", "energy_above_hull_meV_per_atom": 0, "magnetic_order": "none"}, "run_times": {"this_property": ["The learned potential PET-OMat, first guess at the structure, which DFT may not use (14 atoms): 13 s on 4 vCPUs (AMD EPYC).", "The learned potential PET-OMat, screening and relaxations of candidate slabs, 3 runs (at most 112 atoms): from 30 s (1 face) to 3.4 min (16 faces) on 16 vCPUs, summing to 4.5 min.", "r²SCAN relaxation in a fixed cell, 3 runs (cell with vacuum): from 16 s (14 atoms, 100 k-points, 5 steps) to 1.9 min (84 atoms, 12 k-points, 5 steps) on 16 vCPUs (AMD EPYC), summing to 3.4 min.", "r²SCAN single point, 6 runs: from 19 s (14 atoms, 196 k-points, cell with vacuum) to 2.3 min (84 atoms, 30 k-points, cell with vacuum) on 16 vCPUs (AMD EPYC), summing to 6.7 min.", "Together these used 3.9 vCPU-hours.", "These runs were for 3 cuts of its faces together."]}}